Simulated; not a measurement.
{"formula": "NbVNi14", "space_group": "P4/mmm", "property": "Bader charges", "method": {"name": "r²SCAN, with Bader's analysis of the density", "program": "our DFT code", "known_error": "In our tests on over 100 crystals, our DFT code's and VASP's mean charges of an element differed by 0.01 e in the median, and by about 0.3 e at most, in perchlorates, where our DFT code's match a calculation with all the electrons."}, "notes": ["Sites are numbered by element in the order of the structure's list, and are given only where an element's atoms differ by 0.05 e or more.", "A Bader charge is not an oxidation state: in a salt it's usually smaller, and in an alloy it also counts how the atoms share the space.", "Our own script averages the atoms' charges, and gives any maximum of the density on a bond between two like atoms of a non-metal or metalloid to those atoms.", "Electrons between the atoms, as in an electride, count as an atom's unless the density has a maximum there.", "The remaining notes are on the crystal's structure and ground state.", "r²SCAN can give a metal moments that are too large, or that the real one lacks, and can choose the wrong order."], "structure": {"cell": {"a": 5.014, "c": 7.008}, "sites": [["Nb", "1a", 0, 0, 0], ["V", "1c", 0.5, 0.5, 0], ["Ni", "1b", 0, 0, 0.5], ["Ni", "1d", 0.5, 0.5, 0.5], ["Ni", "2e", 0, 0.5, 0.5], ["Ni", "2f", 0, 0.5, 0], ["Ni", "8r", 0.2538, 0.2538, 0.2544]], "relaxed_in": "r²SCAN", "starting_structure": "a calculated one from the Alexandria database"}, "values": {"mean_charges_e": {"Nb": 1.27, "V": 1.18, "Ni": -0.17}, "charges_of_unlike_sites_e": {"Ni1": 0.04, "Ni2": 0.02, "Ni3": -0.02, "Ni4": -0.38, "Ni5": -0.21}, "mean_basin_volumes_Å3": {"Nb": 11.8, "V": 9.1, "Ni": 11.1}}, "ground_state": {"method": "r²SCAN", "program": "our DFT code", "energy_above_hull_meV_per_atom": 34, "magnetic_order": "ferrimagnetic"}, "run_times": {"this_property": ["Our DFT code, r²SCAN single point with Bader charges (16 atoms, 1,210 k-points, spin-polarised): 25 min on 32 vCPUs (Intel Xeon)."]}}